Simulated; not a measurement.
{"formula": "Ca2Cu3AlSi4", "space_group": "P-4m2", "property": "electric field gradients and quadrupole couplings", "method": {"name": "r²SCAN", "program": "dft", "known_error": "In our tests on 74 crystals, 83 quadrupole couplings of various elements lay typically 10% from the measured ones, and within 25% four times in five, though small ones can be far off."}, "notes": ["The gradients are for atoms at rest. Vzz is the tensor's principal value of largest size. A coupling is the size of eQVzz/h, for the isotope's tabulated quadrupole moment Q (Stone, IAEA, INDC(NDS)-0833, 2021). A site's number counts its element's sites in the structure's order."], "caution": "Some of these results are doubtful; see the notes after them.", "structure": {"cell": {"a": 3.949, "c": 10.561}, "sites": [["Ca", "2g", 0, 0.5, 0.2564], ["Cu", "1a", 0, 0, 0], ["Cu", "2g", 0, 0.5, 0.6318], ["Al", "1b", 0.5, 0.5, 0], ["Si", "1c", 0.5, 0.5, 0.5], ["Si", "1d", 0, 0, 0.5], ["Si", "2g", 0, 0.5, 0.8563]], "relaxed_in": "r²SCAN", "starting_structure": "a calculated one from the Alexandria database"}, "values": {"sites": {"Ca": {"Vzz_1e21_V_per_m2": 1.51, "asymmetry": 0.13, "isotope": "43Ca", "quadrupole_coupling_size_MHz": 1.49, "highest_NQR_line_MHz": 0.318}, "Cu1": {"Vzz_1e21_V_per_m2": -1.4, "asymmetry": 0.0, "Vzz_axis": "along c", "isotope": "63Cu", "quadrupole_coupling_size_MHz": 7.47, "highest_NQR_line_MHz": 3.74}, "Cu2": {"Vzz_1e21_V_per_m2": -3.35, "asymmetry": 0.12, "Vzz_axis": "along c (towards a neighbouring Si)", "isotope": "63Cu", "quadrupole_coupling_size_MHz": 17.8, "highest_NQR_line_MHz": 8.92}, "Al": {"Vzz_1e21_V_per_m2": -1.2, "asymmetry": 0.0, "isotope": "27Al", "quadrupole_coupling_size_MHz": 4.25, "highest_NQR_line_MHz": 1.27}, "Si1": {"Vzz_1e21_V_per_m2": -4.91, "asymmetry": 0.0}, "Si2": {"Vzz_1e21_V_per_m2": -5.01, "asymmetry": 0.0}, "Si3": {"Vzz_1e21_V_per_m2": -1.63, "asymmetry": 0.7}}}, "ground_state": {"method": "r²SCAN", "program": "dft", "energy_above_hull_meV_per_atom": 10, "magnetic_order": "none"}, "notes_on_the_results": {"notes": ["By Löwdin's projections, Cu1's d orbitals hold 9.69 electrons, and dxy + dx²−y² − (dxz + dyz)/2 − dz² is +0.02, with z along the axis of Vzz; Cu2's d orbitals hold 9.67 electrons, and dxy + dx²−y² − (dxz + dyz)/2 − dz² is −0.01, with z along the axis of Vzz. These counts move charge from anions to cations, so they compare only between sites with like neighbours, and to about 0.03 electron. A positive imbalance makes Vzz more positive, but uneven p orbitals, which aren't counted, often outweigh it.", "At Ca, Al, Si1, Si2 and Si3, a coarser mesh of k-points may change the gradient by up to a quarter, or by 0.04 × 10²¹ V/m² where it is small."]}, "run_times": {"this_property": ["r²SCAN single point with electric field gradients (10 atoms, 2,420 k-points): 15 s on 16 vCPUs (AMD EPYC).", "r²SCAN single point with electric field gradients (10 atoms, 1,152 k-points): 40 s on 4 vCPUs (AMD EPYC).", "r²SCAN single point (10 atoms, 588 k-points): 33 s on 4 vCPUs (AMD EPYC).", "Together these used 8.9 vCPU-minutes."]}}